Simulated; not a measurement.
{"property": "adsorption energy", "adsorbate": "Si2Cl6", "adsorbate_name": "hexachlorodisilane", "adsorbate_formula": "Cl6Si2", "surface": "bare monoclinic HfO₂(001)", "series": ["Adsorption of Si2Cl6 on monoclinic HfO₂(001), changing how the surface is ended"], "definition": "The energy of the slab with one adsorbate, less those of the relaxed clean slab and the free adsorbate, so that a negative one means binding. It has no zero-point, thermal or spin–orbit term.", "method": "Plane-wave PAW DFT, with a dipole correction and Gaussian smearing of 0.01 eV, extrapolated to none. r²SCAN+rVV10 relaxed the slabs at a cutoff of 570 eV with the Γ point. rev-vdW-DF2, RPBE-D3, HSE06-D3 and ωB97M-V are self-consistent single points on those structures, at 510 eV (570 for ωB97M-V). D3 is the dftd3 library's, with zero damping for RPBE and Becke–Johnson damping for HSE06. The free adsorbate is in a box, at Γ. The DFT code's cutoffs are the middle of a smooth edge, and its single points have its search for lower electronic states. The slab's runs have no spin, and that with the adsorbate was tested for a magnetic state.", "slab": "The slab was cut from the bulk crystal, with 4 trilayers, of which the lowest is held. Its back is bare and relaxed. Its cell has 64 O and 32 Hf, and one adsorbate on one side, which is 0.95 per nm².", "search": "The learned potential PET-MAD with D3 and another learned potential proposed poses from 240 starts and 48 further moves. DFT took a few steps in 13 trials, and went on to relax 3. The search was for the whole molecule, and didn't look for its reactions, whose products may lie much lower. Starts were put in contact, so a barrier may lie between the gas and a structure here.", "known_errors": "Against 25 measured energies of small molecules on bare MgO, TiO₂ and ZnO, r²SCAN+rVV10 passed our check. It missed them by 0.12 eV on average (20% of their mean), always binding too strongly, and changes between like cases by 0.08 eV (23%). The other methods' errors in the energies were 9% in rev-vdW-DF2, 17% in RPBE-D3, 24% in HSE06-D3 and 19% in ωB97M-V. None of those adsorbates had Cl or Si, so this case counts as unchecked. In 76 adsorptions of molecules on silicon and, less often, its oxide and nitride, mostly weak ones, the mean differences from our values corrected to CCSD(T) were 8% (0.05 eV) for r²SCAN+rVV10, 10% for rev-vdW-DF2, 12% for ωB97M-V, 15% for RPBE-D3 and 17% for HSE06-D3. In 70 random cases, two searches that were at least as thorough as this one differed by over 0.05 eV in five (by up to 1.2 eV, or about 50%), and in a sixth only one of them found a minimum with the molecule whole. So a lower structure is missed in a few per cent or more. In 25 cases, 1.3 to 2 times the area moved the energy by 0.02 eV on average (1%), and 0.19 at most. In 27 cases on nine crystalline faces, a slab half as thick again moved it by 0.01 eV on average (1%) and 0.08 at most, but on rutile TiO₂(110) the thickness moved it by up to 0.3 eV (12%).", "notes": ["The energies here count from a higher, metastable form."], "adsorption_energy_eV": {"r²SCAN+rVV10": -3.06, "rev-vdW-DF2": -2.45, "RPBE-D3": -1.74, "HSE06-D3": -3.4, "ωB97M-V": -3.33}, "agreement": "The 5 functionals agree on the sign. They span 1.66 eV, or 54% of r²SCAN+rVV10's value.", "lower_product_from_another_start": {"about": "So in r²SCAN+rVV10 the whole adsorbate is at best metastable. The barrier to this wasn't calculated and may be high, and other products may lie lower.", "binding": "It is split into Cl4Si2 (bonded to the surface's O) and 2 × Cl (bonded to the surface's Hf). Within the adsorbate 2 Si–Cl bonds opened. Within the slab 4 Hf–O bonds opened and 3 Hf–O bonds formed.", "energy_from_the_same_zero_eV": {"r²SCAN+rVV10": -5.07, "rev-vdW-DF2": -4.26, "RPBE-D3": -3.76, "HSE06-D3": -5.45, "ωB97M-V": -5.29}}, "log10_of_the_desorption_rate_per_s": {"about": "Only an estimate, which takes the binding energy for the barrier. Its prefactor of 1e16 per second is assumed, and could be off by two or three powers of ten. Each 0.1 eV of error in the energy is about another, and r²SCAN+rVV10 mostly binds too strongly, so the true rate is probably higher, and may lie outside the range. A reaction may come first.", "150 °C": {"r²SCAN+rVV10": -20, "range_over_the_functionals": [-24, -5]}, "300 °C": {"r²SCAN+rVV10": -11, "range_over_the_functionals": [-14, 1]}}, "in_r²SCAN+rVV10": {"geometry": {"about": "A bond here is a distance within 0.4 Å of the sum of two covalent radii, or 0.3 Å with H.", "binding": "2 of its Cl are each bonded to 2 Hf of the surface; 1 of its Cl is bonded to 1 Hf of the surface; 1 of its Si is bonded to 2 O of the surface.", "bonds_to_the_surface": {"adsorbate Cl (which had bonds to 1 Si) to surface Hf (which had bonds to 5 O)": {"ang": [2.6, 2.7, 2.71], "bond_index_ICOBI": [0.41, 0.33, 0.36]}, "adsorbate Si (which had bonds to 3 Cl and 1 Si) to surface O (which had bonds to 2 Hf)": {"ang": [1.75, 1.79], "bond_index_ICOBI": [0.59, 0.55]}, "adsorbate Cl (which had bonds to 1 Si) to surface Hf (which had bonds to 6 O)": {"ang": [2.78, 2.98], "bond_index_ICOBI": [0.28, 0.17]}}, "height_of_its_lowest_Cl_over_the_outermost_O_ang": 1.22, "its_most_changed_bonds_free_and_adsorbed_ang": {"Si–Cl": [[2.034, 2.335], [2.033, 2.216], [2.033, 2.193], [2.034, 2.163]], "Si–Si": [[2.327, 2.409]]}, "largest_move_in_the_slab_but_for_H_ang": {"O": 0.49}, "shortest_distance_to_its_periodic_images_ang": 5.06}, "parts_of_the_energy_eV": {"straining_the_slab": 2.79, "straining_the_adsorbate": 3.83, "between_its_periodic_images_without_the_slab": -0.04, "joining_the_two_in_those_shapes": -9.64}, "rVV10's_term_within_the_whole_eV": -0.91, "bader_charges_e": {"net_on_the_adsorbate's_atoms": 0.18, "at_its_closest_bonds_before_and_after": {"surface Hf (which had bonds to 5 O)": [2.65, 2.67], "adsorbate Si (which had bonds to 3 Cl and 1 Si)": [2.27, 2.89], "surface O (which had bonds to 2 Hf)": [-1.3, -1.5], "adsorbate Cl (which had bonds to 1 Si)": [-0.76, -0.71]}}, "dipole_of_the_free_adsorbate_debye": 0.0, "shift_of_the_vacuum_level_on_adsorption_eV": 0.58, "structure": {"about": "In Å, from the slab's nearest atom, with z along the outward normal.", "cell_ang": [[10.179, 0.0, 0.0], [0.0, 10.368, 0.0], [0.0, 0.0, 31.0]], "adsorbate": ["Si -2.40 -2.51 2.28", "Cl 0.76 -2.59 1.02", "Si -0.95 -1.00 1.08", "Cl -2.54 0.55 1.18", "Cl -0.02 -0.21 2.87", "Cl -2.07 -4.50 1.74", "Cl -2.80 -2.51 4.27", "Cl -4.39 -2.18 1.40"], "nearest_atoms_of_the_slab": ["O 0.00 0.00 0.00", "O -1.70 -1.91 -0.27", "Hf 1.59 -1.09 -0.93", "Hf -3.79 -0.76 -0.82", "Hf -0.72 -3.65 -1.08", "O 0.24 -5.13 -0.10", "O -5.09 0.48 -0.07", "O 3.24 -2.11 -0.46", "O -2.47 0.38 -1.76", "Hf -1.03 1.62 -1.16", "O -2.10 3.05 -0.38", "O 0.81 -2.54 -2.09", "O -4.92 -4.98 -0.05", "Hf -5.87 -3.61 -1.21", "O -2.35 -4.68 -1.61", "O -4.32 -2.42 -1.99", "Hf -3.60 -6.08 -0.98"]}}, "orbital_levels_from_the_vacuum_eV": {"about": "A thin slab's edges differ from a thick crystal's, and may be those of either face. An empty level within 1.2 eV of the vacuum is left out.", "r²SCAN+rVV10": {"clean_slab_over_the_whole_zone": {"highest_filled": -7.39, "lowest_empty": -3.16}, "free_adsorbate": {"highest_filled": -7.79, "lowest_empty": -1.72}, "with_the_adsorbate_on_the_mesh": {"highest_filled": -7.05, "lowest_empty": -3.73, "shares_of_those_on_the_adsorbate": [0.79, 0.0]}}, "HSE06": {"clean_slab_over_the_whole_zone": {"highest_filled": -8.09, "lowest_empty": -2.76}, "free_adsorbate": {"highest_filled": -8.34, "lowest_empty": -1.53}, "with_the_adsorbate_on_the_mesh": {"highest_filled": -7.56, "lowest_empty": -3.38, "shares_of_those_on_the_adsorbate": [0.81, 0.0]}}}, "runs_below": "They are those on the slab with its adsorbate, and any that ran out of memory. The references' had like inputs, and are left out with their warnings. The first steps were stopped after six on purpose, which the DFT code can call a failure.", "run_times": ["relaxations with a learned potential, and not DFT (104 atoms): 60 s on one shared H100.", "search for poses with the learned potential PET-MAD-S 1.6.0 and D3 (104 atoms): 851 s on 16 vCPUs (AMD EPYC).", "r²SCAN+rVV10 first steps from several poses in the DFT code, 4 runs (104 atoms): 296 to 437 s each on 8 vCPUs (AMD EPYC, Intel Xeon).", "r²SCAN+rVV10 relaxation, 2 runs (104 atoms): 63 to 464 s each on 8 vCPUs (Intel Xeon).", "r²SCAN+rVV10 single point, 2 runs (104 atoms): 165 to 232 s each on 8 vCPUs (AMD EPYC).", "rev-vdW-DF2 and RPBE single points, 2 runs (104 atoms): 63 to 82 s each on 8 vCPUs (Intel Xeon).", "HSE06 single point, 2 runs (104 atoms): 531 to 566 s each on 8 vCPUs (AMD EPYC).", "ωB97M-V single point (104 atoms): 2,370 s on 8 vCPUs (Intel Xeon).", "run in the DFT code that needed more memory: 933 s on 8 vCPUs (AMD EPYC).", "ωB97M-V single point (104 atoms): 1,664 s on 16 vCPUs (AMD EPYC)."]}